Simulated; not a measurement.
{"formula": "YCu", "space_group": "Pm-3m", "property": "relaxed structure and ground state", "method": {"name": "RPBE", "program": "dft", "in_general": "The crystal is relaxed with density functional theory in a plane-wave PAW code, using RPBE, a GGA functional, with spin. DFT starts from a learned potential's guess (PET-MAD or PET-OMat) where that lies near the starting structure, and from the starting structure too where the guess goes far. A few collinear magnetic orders are tried wherever a moment survives, and the relaxation keeps the starting symmetry unless such an order lowers it. All this is at 0 K, for perfectly ordered crystals, without zero-point energy, spin–orbit coupling, a Hubbard U or long-range dispersion forces."}, "structure": {"cell": {"a": 3.522}, "sites": [["Y", "1a", 0, 0, 0], ["Cu", "1b", 0.5, 0.5, 0.5]], "relaxed_in": "RPBE", "starting_structure": "a calculated one from the Materials Project", "before_relaxation": {"space_group": "Pm-3m", "cell": {"a": 3.458}, "sites": [["Y", "1a", 0, 0, 0], ["Cu", "1b", 0.5, 0.5, 0.5]]}}, "values": {"volume_Å3_per_atom": 21.85, "density_g_per_cm3": 5.79, "formation_energy_eV_per_atom": -0.257, "band_gap_eV": 0.0, "magnetic_order": "none"}, "notes_on_the_results": {"notes": ["Relaxed YCu: space group Pm-3m, 2 atoms in the primitive cell, 21.85 Å³ per atom, 5.79 g/cm³", "Neighbours: Y has 8 Cu at 3.05 Å and 6 Y at 3.52 Å. Cu has 8 Y at 3.05 Å and 6 Cu at 3.52 Å.", "Formation energy: −0.257 eV per atom, from hcp Y (space group P6_3/mmc) and fcc Cu (space group Fm-3m).", "Magnetism: no moments. No lower state came from starting with parallel or opposed spins.", "Band gap (RPBE): none, so it is a metal. The density of states at the Fermi level, averaged over about 0.1 eV, is 0.59 per eV per atom."]}, "run_times": {"this_calculation": ["RPBE single point, 10 runs: from 3 s (2 atoms, 1,372 k-points, light settings) to 10 s (4 atoms, 9×9×9 k-mesh, spin-polarised, light settings) on 4 vCPUs, summing to 66 s.", "RPBE relaxation, 2 runs (2 atoms): 8 s (2,000 k-points, 5 steps) and 8 s (5,324 k-points, 4 steps) on 4 vCPUs (AMD EPYC).", "RPBE single point with band energies (2 atoms, 11×11×11 k-mesh, bands at 176 k-points): 4 s on 4 vCPUs (AMD EPYC).", "Together these used 5.7 vCPU-minutes."]}}